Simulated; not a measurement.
{"formula": "InSb2Se4Br", "space_group": "C2/m", "property": "the gap and the moments in a hybrid functional", "method": {"name": "a hybrid functional, starting from the crystal as relaxed in r²SCAN+rVV10", "program": "dft", "settings": {"hybrid": "B3LYP"}, "run_in": "B3LYP", "as_run": ["The DFT code calculated the crystal as relaxed in r²SCAN+rVV10, with no atom moved, in B3LYP, which has 20% exact exchange at every range, with parameters fitted to molecules."], "in_general": "Bands and any moments are made self-consistent in the hybrid from the ground state's magnetic order, with atoms held and without spin–orbit coupling. The less a crystal screens, the more exact exchange it needs. In our tests against 125 nonmagnetic solids' measured gaps, HSE06 was mostly nearer where PBE0 gave under 5 eV, which averaged 0.5 too wide. PBE0 was nearer above. Beyond 6.5 eV both fell short. The DFT code gives the levels and the moments, and our own scripts find the band edges among them."}, "notes": ["The DFT code calculated the crystal as relaxed in r²SCAN+rVV10, with no atom moved, in B3LYP, which has 20% exact exchange at every range, with parameters fitted to molecules."], "structure": {"cell": {"a": 20.929, "b": 4.005, "c": 12.056, "beta": 118.65}, "sites": [["In", "4i", 0.1636, 0, 0.4394], ["Sb", "4i", 0.2038, 0, 0.0933], ["Sb", "4i", 0.4523, 0, 0.2222], ["Se", "4i", 0.0381, 0, 0.2162], ["Se", "4i", 0.1798, 0, 0.8594], ["Se", "4i", 0.2877, 0, 0.6556], ["Se", "4i", 0.4015, 0, 0.9768], ["Br", "4i", 0.395, 0, 0.4669]], "relaxed_in": "r²SCAN+rVV10", "starting_structure": "a measured one from the Crystallography Open Database"}, "values": {"band_gap_by_B3LYP_in_eV": 1.97}, "notes_on_the_results": {"notes": ["Band gap (B3LYP): 1.97 eV, indirect, from a point near k = (0.52, 0, 0.04) to a point near k = (0.67, 0, −0.5). At their nearest, the two edges' k-points lie 0.30 Å⁻¹ apart. The least direct gap is 2.08 eV, at a point near k = (0.52, 0, 0.04). r²SCAN+rVV10's own gap is 1.27 eV, and its least direct gap is 1.36 eV. Here k is in the reciprocal axes of the conventional cell."]}, "run_times": {"this_calculation": ["B3LYP single point with band energies (16 atoms, 48 k-points, bands at 6 k-points): 41 s on 32 vCPUs (AMD EPYC)."]}}